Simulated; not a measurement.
{"formula": "Sr3Zn2Sn4", "space_group": "C2/m", "property": "Bader charges", "method": {"name": "r²SCAN, with Bader's analysis of the density", "program": "our DFT code", "known_error": "In our tests on over 100 crystals, our DFT code's and VASP's mean charges of an element differed by 0.01 e in the median, and by about 0.3 e at most, in perchlorates, where our DFT code's match a calculation with all the electrons."}, "notes": ["Sites are numbered by element in the order of the structure's list, and are given only where an element's atoms differ by 0.05 e or more.", "A Bader charge is not an oxidation state: in a salt it's usually smaller, and in an alloy it also counts how the atoms share the space.", "Our own script averages the atoms' charges, and gives any maximum of the density on a bond between two like atoms of a non-metal or metalloid to those atoms.", "Electrons between the atoms, as in an electride, count as an atom's unless the density has a maximum there.", "The values leave out spin–orbit coupling."], "values": {"mean_charges_e": {"Sr": 1.39, "Zn": -0.25, "Sn": -0.92}, "charges_of_unlike_sites_e": {"Sn1": -0.98, "Sn2": -0.86}, "mean_basin_volumes_Å3": {"Sr": 21.5, "Zn": 23.6, "Sn": 38.8}}, "structure": {"cell": {"a": 12.561, "b": 4.633, "c": 9.287, "beta": 99.04}, "sites": [["Sr", "2a", 0, 0, 0], ["Sr", "4i", 0.341, 0, 0.3297], ["Zn", "4i", 0.3749, 0, 0.7016], ["Sn", "4i", 0.0626, 0, 0.3821], ["Sn", "4i", 0.3001, 0, 0.9491]], "relaxed_in": "r²SCAN", "starting_structure": "a calculated one from the Alexandria database"}, "ground_state": {"method": "r²SCAN", "program": "our DFT code", "energy_above_hull_meV_per_atom": 17, "magnetic_order": "none"}, "run_times": {"this_property": ["Our DFT code, r²SCAN single point with Bader charges (9 atoms, 384 k-points): 22 s on 16 vCPUs (Intel Xeon)."]}}